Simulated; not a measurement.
{"formula": "GdBe13", "space_group": "Fm-3c", "property": "surface energy and work function", "of": {"face": "(1 0 0)", "terminations": ["Gd, with 2 Be at 0.75 Å beneath it as cut", "2 Be, with 2 Be at 0.64 Å and 5 Be at 1.80 Å beneath it as cut"]}, "method": {"name": "r²SCAN on a slab", "program": "dft", "known_error": "In our r²SCAN tests on four faces of Fe and Ni, work functions were 0.25 to 1.0 eV too low, and Fe's mean surface energy matched measurement; other magnets' are untested."}, "notes": ["The slab was started in the crystal's magnetic order, and no other was tried at the face.", "The surface stress is rough: in our test on one face of a metal, it went from 0.8 to 1.9 N/m with the mesh and the thickness.", "The moments are sizes, for each element's outermost atoms, however deep those lie. Each is within a sphere whose radius is about 0.4 of its atom's shortest bond, so a change in that bond at the face changes the value by that alone.", "The slab's two sides differ, so its energy and stress are their means, and any pair of numbers is in the order of the terminations.", "The slab is bare and stoichiometric. A learned potential (PET-OMat, with Tb for Gd) chose its cut and starting positions, from which r²SCAN relaxed it, with its middle held. A reconstruction may have been missed, and no other thickness was tried.", "The remaining notes are on the crystal's structure and ground state.", "r²SCAN can choose the wrong magnetic order in a metal."], "values": {"mean_surface_energy_J_per_m2": 2.31, "work_function_eV": [2.46, 4.98], "mean_tensile_surface_stress_averaged_over_directions_N_per_m": 1.6, "outer_atoms_move_out_from_slab_middle_A": [{"Gd": -0.07}, {"Be": -0.07}], "moment_within_spheres_of_topmost_atoms_μB": [{"Gd": 7.15}, {"Gd": 7.09}], "their_moment_within_spheres_in_the_crystal_μB": [{"Gd": 7.09}, {"Gd": 7.09}]}, "structure": {"cell": {"a": 10.217}, "sites": [["Gd", "8a", 0.25, 0.25, 0.25], ["Be", "8b", 0, 0, 0], ["Be", "96i", 0, 0.1136, 0.1763]], "relaxed_in": "r²SCAN", "starting_structure": "a calculated one from the Materials Project", "slab": {"atoms": 112, "thickness_A": 20.4, "surface_cell": {"a": 7.22, "b": 7.22, "gamma": 90.0}}}, "ground_state": {"method": "r²SCAN", "program": "dft", "energy_above_hull_meV_per_atom": 0, "magnetic_order": "antiferromagnetic"}, "notes_on_the_results": {"notes": ["The cut breaks 46.0 Gd–Be (3.01 Å) and 30.7 Be–Be (2.23 to 2.24 Å) bonds per nm², for the two new faces together.", "Another cut of this face gives 2.26 J/m²."]}, "run_times": {"this_property": ["The learned potential PET-OMat, first guess at the structure, which DFT may not use (56 atoms): 10 s on 4 vCPUs (AMD EPYC).", "The learned potential PET-OMat, screening and relaxations of candidate slabs, 6 runs: from 10 s (at most 96 atoms) to 3.5 min (at most 200 atoms, 5 faces) on 16 vCPUs (AMD EPYC), summing to 7.3 min.", "r²SCAN relaxation in a fixed cell, 5 runs (112 atoms, spin-polarised, cell with vacuum): from 77 s (25 k-points, 4 steps) to 4.0 min (20 k-points, 6 steps) on 16 vCPUs (AMD EPYC), summing to 13 min.", "r²SCAN single point, 8 runs (spin-polarised): from 39 s (56 atoms, 448 k-points) to 6.4 min (112 atoms, 48 k-points, cell with vacuum) on 16 vCPUs (AMD EPYC), summing to 21 min.", "Together these used 11 vCPU-hours.", "These runs were for 5 cuts of its faces together."]}}